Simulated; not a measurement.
{"material": "amorphous SiO₂/largely crystalline HfO₂ with an oxide layer of 75% Pm and 25% Sn", "family": "dipole layers between amorphous silica and largely crystalline hafnia", "design": {"dopant": "Sn", "codopant": "Pm", "share": 75}, "added_cations_1e14_per_cm2": {"Pm": 5.44, "Sn": 1.81}, "method": "Learned potentials made this structure. NEP89 quenched the two films, and PET-MAD relaxed them, and then, with every mass set to 25 u, melted the middle of the stack at 5000 K, held it at 3200 K for 4.5 ps, cooled it to 1400 K in 9 ps and then to 100 K, and relaxed it. r²SCAN in our DFT code at 500 eV (PAW, Γ point, dipole correction) then relaxed it for up to 12 steps, towards 0.12 eV/Å. Atoms tagged 0 stayed where the potentials put them, and those tagged 2 moved as one body. The undoped stacks' and crystalline oxides' values were calculated beforehand in our DFT code, with the same PAW files. A threshold shift is the vacuum step of a blank, which is the same stack with a layer of HfO₂, less this stack's. The learned potential is poor for open 4f shells, so it melted La in place of Pm, and only the DFT relaxation tells the two apart. There Pm is trivalent, with its 4f electrons held in the core, so their levels are left out of the gap.", "check_against_measurements": "This method missed its check: for six elements, differences between mean shifts were 0.32 V off, where 0.25 was allowed and predicting no change gives 0.44. That supports a large change's direction, and not its size. The other quantities are unchecked. No measured shift was compared for Pm. No measured shift was compared for Sn.", "limits": "There is no silicon channel, gate metal or fixed charge, and the layer was put at the interface by hand. The potentials have no explicit long-range electrostatics. PET-MAD's energies favour large dipoles more than r²SCAN's do, so it probably exaggerates differences between layers. The slab's free faces can set its gap. The melt's height is fixed by an assumed volume for each oxide, which the added thickness mostly repeats.", "note": "This is one small glass. Its step scatters from glass to glass by 0.6 to 1.2 V, depending on the layer, so only the mean of many is a prediction. A state's shares are as our DFT code divides it among the atoms, and another division would give other shares.", "caution": "Some of these results are doubtful; see the notes after them.", "zero_of_the_shifts": "The blank only adds HfO₂ to HfO₂, which should shift nothing, yet its vacuum step lies 0.26 ± 0.05 V from that of the stack with no layer, for an unknown cause. So the zero of these shifts is unsure by about that much, and those from the blank were mostly more negative than the measured ones.", "threshold_shift_of_all_cells_V": {"mean": -0.425, "standard_error": 0.08, "cells": 123, "mean_from_the_stack_with_no_layer": -0.168}, "r2SCAN": {"vacuum_step_hafnia_less_silica_eV": -1.095, "slab_gap_eV": 3.675, "highest_filled_state_shares": {"O": 0.96, "Si": 0.03, "Hf": 0.0, "Pm": 0.01, "Sn": 0.0}, "lowest_empty_state_shares": {"O": 0.57, "Si": 0.02, "Hf": 0.05, "Pm": 0.06, "Sn": 0.3}, "threshold_shift_V": -0.454, "largest_force_left_eV_per_angstrom": 0.106, "dopants": {"Pm": {"effective_coordination_number": 5.29, "oxygen_bond_angstrom": 2.383, "share_of_its_oxygens_on_Si": 0.52, "share_of_its_oxygens_on_Hf": 0.43}, "Sn": {"effective_coordination_number": 4.55, "oxygen_bond_angstrom": 2.017, "share_of_its_oxygens_on_Si": 0.25, "share_of_its_oxygens_on_Hf": 0.38}}, "Si_O_Si_bridges": 42, "oxygens_on_one_Si": 12, "O_O_bonds": 0}, "structure_from_the_learned_potentials": {"cell_angstrom": [10.5, 10.5, 29.0], "elements": "O O Si O O O O O O O Si O O O Si Si O O Si Si O O Si Si O O Si O Si Si O Si Si Si Si Si O Si Si O Si O Si O O O O O Si O O O O O O Si O O O O O O O Si O O Si O O O O O Hf O O Hf O O O O O Hf Hf Hf O Hf O O O O Hf O O O Hf O O Hf Hf O O O O O O O Hf O O O Hf Hf Hf O O O O O O O O Hf O O O Hf Hf Hf O Hf O Hf O O Hf O O O O Hf Hf Hf O O O Pm Pm O O O Pm O Pm O O O Pm O O O O Sn Pm Sn O", "tags": "010111010010110100001001011111000111000000000101000011110111110111111000211212212211112222212211112211211212211121122121221121121222211211221221111111111111111111111", "positions_angstrom": [[8.918, 8.432, 8.296], [3.669, 9.78, 12.422], [9.775, 1.052, 7.062], [7.983, 10.236, 10.082], [9.999, 8.415, 10.692], [5.636, 0.124, 10.983], [4.837, 8.443, 7.894], [10.039, 5.822, 10.266], [6.283, 1.078, 8.51], [0.777, 1.049, 6.475], [6.64, 6.918, 11.544], [5.702, 6.305, 5.465], [0.091, 0.903, 11.245], [3.064, 5.279, 11.877], [7.134, 6.383, 6.338], [10.483, 0.872, 12.879], [3.78, 4.45, 5.21], [2.109, 9.531, 5.35], [1.842, 8.138, 6.191], [5.511, 2.351, 7.864], [10.305, 7.19, 18.328], [2.535, 3.349, 7.164], [4.111, 5.93, 5.861], [9.43, 4.353, 10.246], [6.579, 3.515, 7.641], [1.867, 6.972, 10.256], [0.353, 1.694, 9.858], [5.724, 7.843, 15.663], [0.394, 7.036, 10.926], [8.595, 8.714, 9.853], [4.159, 5.885, 7.485], [8.142, 3.76, 7.363], [2.794, 3.078, 8.733], [2.842, 0.122, 13.492], [3.036, 5.787, 10.358], [6.914, 3.767, 11.577], [8.94, 2.442, 6.763], [2.239, 0.499, 6.048], [9.228, 8.556, 6.705], [8.087, 7.658, 5.936], [5.133, 6.892, 8.328], [8.111, 5.044, 6.338], [3.501, 2.99, 5.9], [4.367, 2.756, 8.933], [4.866, 2.257, 6.39], [0.07, 3.23, 10.298], [2.849, 6.98, 5.542], [0.506, 6.794, 12.532], [3.508, 9.333, 8.223], [3.264, 0.193, 7.329], [6.653, 6.576, 7.88], [2.259, 8.384, 7.76], [7.527, 7.594, 10.344], [7.466, 6.89, 12.934], [3.121, 1.695, 13.71], [4.605, 9.391, 11.165], [0.204, 7.961, 6.248], [2.534, 4.497, 9.471], [6.899, 2.385, 10.654], [6.524, 6.566, 17.704], [4.429, 6.5, 9.761], [0.279, 2.212, 13.726], [8.663, 4.085, 8.874], [6.75, 0.837, 10.07], [3.63, 9.49, 9.839], [6.327, 5.286, 11.18], [7.062, 7.664, 16.651], [1.887, 1.847, 9.319], [6.421, 3.432, 13.076], [9.102, 10.183, 6.453], [2.8, 1.732, 5.117], [9.939, 0.973, 8.682], [10.31, 7.99, 23.456], [5.116, 0.348, 20.309], [8.751, 5.514, 20.293], [6.81, 2.742, 23.459], [5.105, 5.613, 20.302], [1.563, 4.035, 23.83], [3.31, 1.267, 22.069], [5.372, 8.012, 11.599], [10.308, 9.242, 21.873], [3.31, 2.741, 23.456], [1.143, 8.612, 17.294], [9.643, 8.382, 19.885], [9.15, 2.721, 19.711], [6.92, 5.917, 19.513], [8.56, 1.596, 23.883], [3.31, 6.518, 22.071], [6.811, 6.517, 22.07], [8.558, 9.285, 23.831], [8.56, 5.405, 22.358], [8.638, 10.346, 20.226], [10.311, 6.519, 22.067], [1.559, 1.594, 23.881], [3.298, 9.88, 19.418], [2.295, 10.316, 17.641], [6.924, 1.293, 18.711], [10.389, 4.383, 19.538], [3.31, 7.991, 23.458], [5.06, 1.595, 23.882], [1.59, 0.243, 20.27], [8.372, 7.109, 15.856], [10.309, 1.268, 22.07], [10.333, 9.665, 18.582], [0.801, 7.269, 15.782], [5.06, 6.845, 23.883], [8.095, 2.869, 17.851], [6.809, 9.24, 21.874], [10.309, 3.992, 21.876], [3.303, 7.903, 16.682], [6.513, 9.632, 19.293], [10.352, 1.071, 19.419], [6.811, 7.99, 23.458], [2.159, 8.179, 19.238], [1.669, 5.422, 20.203], [5.056, 4.036, 23.831], [8.556, 4.037, 23.833], [2.86, 5.126, 15.013], [6.81, 1.268, 22.071], [6.693, 3.916, 18.965], [8.562, 6.844, 23.883], [5.06, 0.154, 22.358], [9.188, 0.062, 13.476], [4.192, 2.74, 19.402], [3.31, 3.991, 21.873], [2.762, 3.602, 18.336], [5.944, 2.402, 20.063], [1.559, 0.155, 22.355], [3.626, 5.504, 18.059], [5.06, 5.405, 22.358], [5.059, 9.285, 23.831], [8.558, 0.156, 22.358], [6.81, 3.99, 21.875], [1.229, 10.308, 13.254], [3.4, 6.66, 19.744], [1.558, 9.286, 23.829], [1.166, 2.699, 19.264], [8.968, 4.682, 17.848], [3.31, 9.24, 21.873], [10.31, 2.741, 23.459], [10.244, 5.801, 16.657], [1.559, 5.405, 22.358], [1.559, 6.845, 23.883], [5.596, 4.922, 15.582], [3.086, 2.64, 16.678], [4.936, 2.68, 14.97], [7.654, 5.067, 14.401], [7.44, 2.626, 15.96], [9.685, 1.551, 17.421], [7.313, 9.148, 17.311], [1.486, 4.619, 13.379], [4.885, 10.069, 17.993], [1.28, 1.288, 15.931], [1.007, 4.667, 17.693], [0.049, 9.763, 15.909], [9.941, 4.97, 14.882], [8.07, 0.411, 15.669], [7.722, 7.921, 19.673], [8.535, 4.128, 11.601], [4.764, 8.246, 19.695], [2.976, 9.978, 14.988], [4.53, 9.49, 16.142], [10.066, 8.285, 14.052], [4.13, 6.141, 16.14], [5.733, 0.386, 15.32]]}, "structure_after_r2SCAN": {"cell_angstrom": [10.5, 10.5, 29.0], "elements": "O O Si O O O O O O O Si O O O Si Si O O Si Si O O Si Si O O Si O Si Si O Si Si Si Si Si O Si Si O Si O Si O O O O O Si O O O O O O Si O O O O O O O Si O O Si O O O O O Hf O O Hf O O O O O Hf Hf Hf O Hf O O O O Hf O O O Hf O O Hf Hf O O O O O O O Hf O O O Hf Hf Hf O O O O O O O O Hf O O O Hf Hf Hf O Hf O Hf O O Hf O O O O Hf Hf Hf O O O Pm Pm O O O Pm O Pm O O O Pm O O O O Sn Pm Sn O", "tags": "010111010010110100001001011111000111000000000101000011110111110111111000211212212211112222212211112211211212211121122121221121121222211211221221111111111111111111111", "positions_angstrom": [[8.918, 8.432, 8.296], [3.763, 9.774, 12.412], [9.775, 1.052, 7.062], [8.024, 10.254, 10.067], [10.03, 8.447, 10.684], [5.681, 0.119, 10.962], [4.837, 8.443, 7.894], [10.051, 5.865, 10.211], [6.283, 1.078, 8.51], [0.777, 1.049, 6.475], [6.656, 6.888, 11.473], [5.702, 6.305, 5.465], [0.072, 0.967, 11.202], [3.083, 5.301, 11.815], [7.134, 6.383, 6.338], [10.56, 0.93, 12.823], [3.78, 4.45, 5.21], [2.109, 9.531, 5.35], [1.842, 8.138, 6.191], [5.511, 2.351, 7.864], [10.487, 7.352, 18.04], [2.535, 3.349, 7.164], [4.111, 5.93, 5.861], [9.468, 4.388, 10.211], [6.579, 3.515, 7.641], [1.878, 6.994, 10.185], [0.363, 1.727, 9.82], [5.933, 8.027, 15.299], [0.421, 7.059, 10.881], [8.62, 8.733, 9.849], [4.159, 5.885, 7.485], [8.142, 3.76, 7.363], [2.794, 3.078, 8.733], [2.954, 0.296, 13.329], [3.034, 5.804, 10.308], [6.96, 3.8, 11.484], [8.94, 2.442, 6.763], [2.239, 0.499, 6.048], [9.228, 8.556, 6.705], [8.087, 7.658, 5.936], [5.133, 6.892, 8.328], [8.111, 5.044, 6.338], [3.501, 2.99, 5.9], [4.367, 2.756, 8.933], [4.866, 2.257, 6.39], [0.119, 3.278, 10.226], [2.849, 6.98, 5.542], [0.558, 6.81, 12.478], [3.508, 9.333, 8.223], [3.264, 0.193, 7.329], [6.653, 6.576, 7.88], [2.259, 8.384, 7.76], [7.558, 7.614, 10.319], [7.465, 6.786, 12.854], [3.26, 1.875, 13.401], [4.654, 9.384, 11.132], [0.204, 7.961, 6.248], [2.531, 4.512, 9.43], [6.955, 2.383, 10.626], [6.719, 6.755, 17.352], [4.431, 6.514, 9.75], [0.347, 2.26, 13.689], [8.663, 4.085, 8.874], [6.787, 0.842, 10.052], [3.644, 9.503, 9.834], [6.368, 5.279, 11.006], [7.256, 7.843, 16.286], [1.905, 1.836, 9.31], [6.474, 3.52, 12.99], [9.102, 10.183, 6.453], [2.8, 1.732, 5.117], [9.939, 0.973, 8.682], [10.516, 8.166, 23.139], [5.317, 0.522, 19.99], [8.96, 5.709, 19.984], [7.015, 2.918, 23.141], [5.335, 5.826, 19.978], [1.768, 4.211, 23.513], [3.515, 1.443, 21.752], [5.403, 7.996, 11.552], [10.514, 9.418, 21.555], [3.516, 2.917, 23.139], [1.314, 8.778, 17.013], [9.809, 8.537, 19.594], [9.363, 2.885, 19.394], [7.14, 6.072, 19.149], [8.766, 1.772, 23.566], [3.515, 6.694, 21.754], [7.017, 6.693, 21.753], [8.764, 9.461, 23.513], [8.766, 5.581, 22.041], [8.836, 10.52, 19.924], [10.516, 6.695, 21.75], [1.764, 1.77, 23.564], [3.482, 10.055, 19.105], [2.399, 10.519, 17.406], [7.125, 1.459, 18.388], [10.589, 4.552, 19.249], [3.516, 8.167, 23.14], [5.265, 1.771, 23.565], [1.79, 0.413, 19.979], [8.569, 7.262, 15.511], [10.515, 1.444, 21.753], [10.52, 9.811, 18.317], [0.972, 7.417, 15.504], [5.266, 7.021, 23.565], [8.292, 3.039, 17.552], [7.015, 9.416, 21.557], [10.515, 4.168, 21.559], [3.511, 8.079, 16.328], [6.678, 9.79, 18.956], [10.566, 1.223, 19.117], [7.017, 8.166, 23.14], [2.372, 8.344, 18.921], [1.871, 5.598, 19.9], [5.261, 4.212, 23.514], [8.762, 4.213, 23.515], [2.964, 5.25, 14.844], [7.016, 1.444, 21.754], [6.889, 4.072, 18.66], [8.768, 7.02, 23.566], [5.265, 0.33, 22.04], [9.273, 0.093, 13.389], [4.403, 2.919, 19.068], [3.515, 4.167, 21.555], [2.952, 3.761, 18.015], [6.136, 2.557, 19.747], [1.764, 0.331, 22.038], [3.798, 5.677, 17.764], [5.265, 5.581, 22.041], [5.265, 9.461, 23.514], [8.764, 0.332, 22.04], [7.015, 4.166, 21.557], [1.351, 10.41, 13.115], [3.606, 6.831, 19.438], [1.764, 9.462, 23.511], [1.375, 2.852, 18.951], [9.111, 4.884, 17.569], [3.516, 9.416, 21.556], [10.516, 2.917, 23.141], [10.426, 5.955, 16.388], [1.765, 5.581, 22.041], [1.764, 7.021, 23.566], [5.719, 4.994, 15.366], [3.238, 2.768, 16.376], [5.048, 2.766, 14.732], [7.789, 5.048, 14.273], [7.636, 2.81, 15.666], [9.88, 1.704, 17.099], [7.515, 9.33, 16.943], [1.556, 4.703, 13.316], [5.052, 10.255, 17.66], [1.439, 1.405, 15.76], [1.174, 4.819, 17.414], [0.181, 9.897, 15.672], [10.069, 5.048, 14.668], [8.274, 0.606, 15.456], [7.894, 8.098, 19.32], [8.582, 4.148, 11.566], [4.966, 8.441, 19.362], [3.118, 10.317, 14.884], [4.762, 9.655, 15.812], [10.172, 8.381, 13.918], [4.299, 6.283, 15.846], [5.942, 0.585, 15.034]]}, "notes_on_the_results": {"known_limit": "Where our DFT code holds a lanthanide's 4f shell in the core, it uses pslibrary's PAW files with an added f projector. That projector was set by agreement with VASP, so a repeat in VASP isn't wholly independent. "}, "run_times": ["melt and quench of 2 cells with the learned potential PET-MAD, 64 runs (165 atoms): 2,199 to 6,314 s each on 4 vCPUs (AMD EPYC, Intel Xeon).", "r²SCAN relaxation in our DFT code, 126 runs (165 atoms): 157 to 1,215 s each on 16 vCPUs (AMD EPYC, Intel Xeon).", "HSE06 single point in our DFT code, 4 runs (165 atoms): 413 to 1,012 s each on 16 vCPUs (AMD EPYC, Intel Xeon)."]}